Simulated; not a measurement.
{"formula": "C26H20N4O18Tb2", "space_group": "P-1", "property": "orbital make-up of the electronic states", "method": {"name": "r²SCAN+rVV10, with Löwdin's projections of the states", "program": "our DFT code", "known_error": "In our tests on 61 crystals, our DFT code and VASP agreed within 0.05 eV on a centre and 1 point on a share nine times in ten, but another choice of orbitals often changes a share by 10 to 60% of itself, and typically moves a centre by 0.1 eV, or by 0.3 for an early metal's d and 0.7 for a metal's p."}, "notes": ["Our DFT code projects the states on free atoms' orbitals, made orthogonal by Löwdin's method, and our own script averages over energy, so counts and shares are approximate.", "A shell's centre is the mean energy of the middle 80% of its filled states, over all its element's atoms, and its marks are the means around their 10% and 90% points. Its count includes its share of the bonds, so a formally empty shell has one too.", "Energies are from the valence-band top, and states are counted down to −12 eV. A shell may have gaps between its marks, so its centre is a mean and needn't be a level. Weight in a distant band can pull a mark far out, and the centre too.", "The shares of the highest filled and the lowest empty state are means over any states that are degenerate with them. Those within 0.3 eV can differ, since a flatter band nearby can outweigh that state.", "The rest of the states lies in shells that aren't named, such as most elements' outer s, or in no orbital, as between the atoms. Most metals' empty p shells aren't projected on, so their neighbours' counts and shares take in part of that weight.", "The d shell of Tb is wide enough to take in part of the neighbours' states, so its weight in the filled states can be too high.", "The remaining notes are on the crystal's structure and ground state.", "Tb is calculated as trivalent, with its 4f electrons held in the core, so their moment and levels are left out. Its PAW file is pslibrary's, regenerated with an added f projector that was set by agreement with VASP.", "Tb's filled 4f level can really lie above the anions' bands, and narrow the gap greatly.", "The gap in r²SCAN+rVV10 is usually too narrow, unless a real 4f level lies inside it."], "caution": "Some of these results are doubtful; see the notes after them.", "structure": {"cell": {"a": 8.231, "b": 9.695, "c": 9.79, "alpha": 101.66, "beta": 108.87, "gamma": 101.38}, "sites": [["N", "2i", 0.1344, 0.3326, 0.0051], ["N", "2i", 0.2678, 0.0587, 0.3441], ["H", "2i", 0.0557, 0.1208, 0.0129], ["H", "2i", 0.1467, 0.0188, 0.4917], ["H", "2i", 0.2064, 0.5398, 0.9819], ["H", "2i", 0.2173, 0.6457, 0.2163], ["H", "2i", 0.2541, 0.5975, 0.6902], ["H", "2i", 0.279, 0.7645, 0.774], ["H", "2i", 0.3498, 0.8216, 0.0944], ["H", "2i", 0.3773, 0.4653, 0.8216], ["H", "2i", 0.3788, 0.2035, 0.752], ["H", "2i", 0.3832, 0.0885, 0.1908], ["Tb", "2i", 0.0967, 0.3487, 0.3299], ["C", "2i", 0.0804, 0.7167, 0.429], ["C", "2i", 0.1324, 0.1901, 0.9685], ["C", "2i", 0.1726, 0.818, 0.3621], ["C", "2i", 0.191, 0.9671, 0.4073], ["C", "2i", 0.2075, 0.9805, 0.8344], ["C", "2i", 0.2204, 0.1413, 0.8783], ["C", "2i", 0.2207, 0.4306, 0.9532], ["C", "2i", 0.233, 0.7625, 0.2511], ["C", "2i", 0.311, 0.3859, 0.8637], ["C", "2i", 0.3125, 0.2407, 0.8254], ["C", "2i", 0.306, 0.8585, 0.1848], ["C", "2i", 0.3232, 0.0062, 0.2332], ["C", "2i", 0.4879, 0.5059, 0.576], ["O", "2i", 0.01, 0.7704, 0.5151], ["O", "2i", 0.0452, 0.3749, 0.0873], ["O", "2i", 0.0652, 0.8931, 0.8256], ["O", "2i", 0.0778, 0.5842, 0.3932], ["O", "2i", 0.2146, 0.6603, 0.7567], ["O", "2i", 0.2911, 0.2, 0.3898], ["O", "2i", 0.329, 0.4755, 0.5696], ["O", "2i", 0.3351, 0.9455, 0.8093], ["O", "2i", 0.3737, 0.4555, 0.3076]], "relaxed_in": "r²SCAN+rVV10", "starting_structure": "a measured one from the Crystallography Open Database"}, "values": {"filled_shells": {"N 2p": {"electrons_per_atom": 2.6, "centre_eV": -6.89, "lower_mark_eV": -11.7, "upper_mark_eV": -2.8}, "H 1s": {"electrons_per_atom": 0.6, "centre_eV": -5.97, "lower_mark_eV": -9.7, "upper_mark_eV": -3.5}, "Tb 5d": {"electrons_per_atom": 1.2, "centre_eV": -3.89, "lower_mark_eV": -7.7, "upper_mark_eV": -0.8}, "C 2p": {"electrons_per_atom": 2.6, "centre_eV": -5.08, "lower_mark_eV": -9.9, "upper_mark_eV": -1.0}, "O 2p": {"electrons_per_atom": 4.7, "centre_eV": -2.83, "lower_mark_eV": -7.0, "upper_mark_eV": -0.3}}, "shares_within_0.3_eV_of_the_valence_band_top_percent": {"O 2p": 64, "C 2p": 27, "N 2p": 5, "Tb 5d": 1, "the rest": 3}, "shares_within_0.3_eV_of_the_conduction_band_bottom_percent": {"C 2p": 71, "O 2p": 13, "N 2p": 10, "Tb 5d": 1, "the rest": 4}, "shares_of_the_highest_filled_state_percent": {"O 2p": 63, "C 2p": 28, "N 2p": 6, "Tb 5d": 1, "the rest": 2}, "shares_of_the_lowest_empty_state_percent": {"C 2p": 71, "O 2p": 15, "N 2p": 7, "Tb 5d": 3, "the rest": 4}}, "ground_state": {"method": "r²SCAN+rVV10", "program": "our DFT code", "energy_above_hull_meV_per_atom": 280, "magnetic_order_without_4f_moments": "none"}, "notes_on_the_results": {"notes": ["What a shell has below the lowest energy that is counted, as in the 2s bands of N, O and F, is left out, so its count can be short. That limit may run through a band here, so the marks and centres of N 2p may depend on it."]}, "run_times": {"this_property": ["Our DFT code, r²SCAN+rVV10 single point with density of states (70 atoms, 36 k-points, 336-point k-mesh for the density of states): 4.5 min on 16 vCPUs (AMD EPYC)."]}}